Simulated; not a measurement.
{"fragment": "cyclo[CH2CH2CH2CH2CH2]", "formula": "C5H10", "face": "CoAl(110)", "about": "Part of a network of reactions for the thermal atomic layer deposition of CoAl on itself. The slab was cut from the crystal at rev-vdW-DF2's lattice (a = 2.839 Å), and is 6.2 Å thick, with its lowest 50% of atoms held and Al and Co outermost. It's the face that NiAl and RhAl have lowest in rev-vdW-DF2, and its surface energy is 5% above that of CoAl's own lowest, (210), at the middle of the film's range of chemical potentials. In rev-vdW-DF2's tests of this slab with Cl, CO and an adatom, a finer k-mesh than the energies' moved an energy of adsorption by up to 0.02 eV (0.8%), a wider cell (where the site was the same) by 0.006 eV (0.3%), and more held layers by 0.04 eV (1.9%), where the percentages are of those energies' mean size. The clean slab has no moment in rev-vdW-DF2, but r²SCAN+rVV10 has a magnetic state that is 41 meV an atom lower, which isn't used.", "method": "Plane-wave PAW DFT. rev-vdW-DF2 made the structures and vibrations, from starts that learned potentials proposed, and r²SCAN+rVV10, optB88-vdW and RPBE are single points on those structures. optB88-vdW is close kin to rev-vdW-DF2, so their agreement shows little, and RPBE has no dispersion, so it binds large fragments too weakly. A star marks what is adsorbed. Each fragment is alone in its cell on a clean face, where a film that grows is crowded and rough. Energies are electronic, with no zero-point energy unless they say so. The slab is Al32Co32, with its lowest 32 atoms held, in a cell of 0.91 nm² by 25 Å, with a dipole correction. Its k-mesh is 2×2 shifted for structures and 3×3 shifted for energies, which are extrapolated from a Gaussian smearing of 0.2 eV. Each energy had a search for lower electronic states. rev-vdW-DF2's also tested for a magnet, and the other methods have spin only where it found one. Free molecules and solids were relaxed in rev-vdW-DF2 too, in cells and meshes of their own, and each method has one cutoff for them and the slab. Atoms count as bonded within 1.22 times the sum of their covalent radii plus 0.1 Å, and hollows of different stacking aren't told apart. Wavenumbers are with the slab held still, so by the reduced mass the stretch of a bond to one of its atoms is too low, by up to about half where that atom is much the lighter.", "search": "The learned potential PET-MAD relaxed 112 starts, which were made by docking it at random sites. It then tried 96 changes to the lowest. Another learned potential relaxed 144 more starts. DFT relaxed 5 of the proposed structures.", "known_errors": ["Against 9 binding energies of H, O and small molecules on Ru, Rh and Ir, derived from measurements, the mean absolute error was 0.33 eV (29% of the mean size) in rev-vdW-DF2, 0.49 (43%) in r²SCAN+rVV10, 0.33 (29%) in optB88-vdW and 0.29 (25%) in RPBE. In rev-vdW-DF2, all of them were too strong. RPBE's error is mostly that of NH₃ and two alkanes, which it binds too weakly or not at all. In rev-vdW-DF2, 7 differences between them of over 0.2 eV (0.61 on average) were 25% off, and 100% had the right sign. So rev-vdW-DF2 missed our pass mark (0.2 eV and 25%, with differences under 50% off and 85% right in sign). Trends between faces are barely tested. No measured case had a halogen, a precursor or a large ligand, or was on Mo or a compound.", "A random 75 early fragments were searched again, about three times as hard and from another seed. In rev-vdW-DF2 that found a state over 0.1 eV lower (3% of a mean formation energy) in 6 of them, by at most 0.8 eV. The larger ones among them had had about 50 to 65 starts on PET-MAD, where later ones have 112."], "adsorption_energy_eV": {"reaction": "cyclo[CH2CH2CH2CH2CH2](g) → cyclo[CH2CH2CH2CH2CH2]*", "rev-vdW-DF2": -0.53, "r²SCAN+rVV10": -0.63, "optB88-vdW": -0.58, "RPBE": 0.34, "range": "0.97 eV, 187% of their mean size (0.10 eV without RPBE)", "signs": "differ, but only by RPBE's"}, "formation_energy_eV": {"reaction": "5 CH4(g) → cyclo[CH2CH2CH2CH2CH2]* + 5 H2(g)", "rev-vdW-DF2": 2.93, "r²SCAN+rVV10": 3.3, "optB88-vdW": 2.89, "RPBE": 4.44, "range": "1.55 eV, 46% of their mean size (0.41 eV without RPBE)", "signs": "agree"}, "desorption": {"about": "Whole, by detailed balance with an ideal gas, assuming that every collision sticks with no barrier, on 15 sites a nm². It may react sooner. The adsorbate's atoms vibrate harmonically on a rigid slab, with imaginary modes and those under 50 cm⁻¹ raised to that, which understates the entropy of what is loosely bound.", "°C": [200, 300, 400], "rev-vdW-DF2_zero_point_change_on_adsorbing_eV": -0.05, "free_energy_of_adsorption_at_10_Pa_eV": {"rev-vdW-DF2": [0.64, 0.89, 1.13], "r²SCAN+rVV10": [0.54, 0.79, 1.03], "optB88-vdW": [0.59, 0.84, 1.08]}, "log10_rate_constant_per_s": {"rev-vdW-DF2": [10.8, 11.8, 12.4], "r²SCAN+rVV10": [9.8, 10.9, 11.6], "optB88-vdW": [10.3, 11.3, 12.0], "range": [1.0, 0.9, 0.8]}, "unbound_at_this_structure_or_too_weakly_bound_for_a_rate_in": ["RPBE"]}, "in_rev-vdW-DF2": {"bonded": "no bond to the slab", "bonds_to_the_slab_Å": "none, and the nearest contact is 2.08 Å", "own_bonds_Å": {"C1–C4": 1.53, "C4–C7": 1.53, "C7–C10": 1.54, "C1–C13": 1.54, "C10–C13": 1.56}, "bader_charge_e": -0.04, "bader_charges_e": {"C1": 0.02, "C4": 0.04, "C7": 0.02, "C10": 0.03, "C13": 0.03}, "work_function_eV": {"clean": 5.0, "with_it": 4.34}, "largest_move_of_a_slab_atom_Å": 0.06, "wavenumbers_cm-1": "46 54 68 79 108 131 154 299 536 602 736 786 834 872 883 897 921 953 1010 1027 1132 1146 1163 1176 1227 1232 1233 1262 1296 1296 1353 1365 1423 1429 1449 2546 2566 2913 2925 2929 2948 2961 2979 2991 2995", "poses_and_their_eV_above_it_on_the_structures_mesh": [["no bond to the slab", 0.0], ["no bond to the slab", 0.05]], "structure_Å": "C1 0.00 0.00 3.03; H2 0.07 0.10 1.91; H3 0.84 0.59 3.43; C4 0.04 -1.49 3.38; H5 0.82 -2.05 2.84; H6 0.23 -1.62 4.46; C7 -1.38 -1.94 3.04; H8 -1.46 -2.05 1.92; H9 -1.66 -2.93 3.45; C10 -2.29 -0.79 3.51; H11 -3.17 -0.68 2.85; H12 -2.67 -0.99 4.52; C13 -1.38 0.48 3.50; H14 -1.31 0.90 4.51; H15 -1.79 1.27 2.85"}, "run_times": ["a search for a fragment's poses with the learned potential PET-MAD (79 atoms): 491 s on 16 vCPUs (AMD EPYC).", "relaxations with a learned potential, and not DFT (79 atoms): 30 s on one shared H100.", "rev-vdW-DF2 relaxation of a slab, 6 runs (64 to 79 atoms): 17 to 239 s each on 16 vCPUs (AMD EPYC, Intel Xeon).", "rev-vdW-DF2 single point on a slab, with a search for lower electronic states, 3 runs (64 to 79 atoms): 11 to 363 s each on 16 vCPUs (AMD EPYC).", "r²SCAN+rVV10 single point on a slab, with a search for lower electronic states, 2 runs (64 to 79 atoms): 66 to 184 s each on 16 vCPUs (AMD EPYC).", "optB88-vdW single point on a slab, with a search for lower electronic states, 2 runs (64 to 79 atoms): 23 to 47 s each on 16 vCPUs (AMD EPYC, Intel Xeon).", "RPBE single point on a slab, with a search for lower electronic states, 2 runs (64 to 79 atoms): 18 to 35 s each on 16 vCPUs (AMD EPYC).", "rev-vdW-DF2 force constants of an adsorbate by finite differences in the DFT code, 3 runs (79 atoms): 424 to 451 s each on 16 vCPUs (AMD EPYC, Intel Xeon)."]}